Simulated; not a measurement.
{"formula": "K2CrP2S7", "space_group": "C2/m", "property": "electric field gradients and quadrupole couplings", "method": {"name": "r²SCAN+rVV10", "program": "dft", "known_error": "In our tests on 74 crystals, none a known magnet or with a U, 83 quadrupole couplings lay typically 10% from the measured ones, but small ones can be far off, and in four salts with nearly degenerate d orbitals Fe's Mössbauer splittings were mostly 1.6 to 3 times too large."}, "notes": ["The gradients are for atoms at rest. Vzz is the tensor's principal value of largest size. A coupling is the size of eQVzz/h, for the isotope's tabulated quadrupole moment Q (Stone, IAEA, INDC(NDS)-0833, 2021). A site's number counts its element's sites in the structure's order.", "The gradients are those of the magnetic state, whose order, uneven filling of the orbitals or slight distortion can give a site a gradient or an asymmetry that the structure's symmetry forbids. Where it makes a site's atoms differ, the largest is given. An NQR line leaves out the hyperfine field of that order, which would split it.", "The remaining notes are on the crystal's structure and ground state.", "Without a U, the gap in r²SCAN+rVV10 of a compound with moments on an open d shell can be several times too narrow.", "r²SCAN+rVV10 can choose the wrong magnetic order, or give one to a crystal that really has none."], "values": {"sites": {"K": {"Vzz_1e21_V_per_m2": 0.54, "asymmetry": 0.35, "Vzz_axis": "at 48° to its shortest bond (to S)", "isotope": "39K", "quadrupole_coupling_size_MHz": 0.792, "highest_NQR_line_MHz": 0.404}, "Cr": {"Vzz_1e21_V_per_m2": -3.05, "asymmetry": 0.18, "isotope": "53Cr", "quadrupole_coupling_size_MHz": 11.1, "highest_NQR_line_MHz": 5.57}, "P1": {"Vzz_1e21_V_per_m2": -2.45, "asymmetry": 0.58}, "P2": {"Vzz_1e21_V_per_m2": 3.46, "asymmetry": 0.62}, "S1": {"Vzz_1e21_V_per_m2": 18.8, "asymmetry": 0.21, "isotope": "33S", "quadrupole_coupling_size_MHz": 31.6, "highest_NQR_line_MHz": 15.9}, "S2": {"Vzz_1e21_V_per_m2": 18.1, "asymmetry": 0.21, "isotope": "33S", "quadrupole_coupling_size_MHz": 30.4, "highest_NQR_line_MHz": 15.3}, "S3": {"Vzz_1e21_V_per_m2": 12.6, "asymmetry": 0.21, "isotope": "33S", "quadrupole_coupling_size_MHz": 21.1, "highest_NQR_line_MHz": 10.6}, "S4": {"Vzz_1e21_V_per_m2": 16.6, "asymmetry": 0.59, "isotope": "33S", "quadrupole_coupling_size_MHz": 27.9, "highest_NQR_line_MHz": 14.7}, "S5": {"Vzz_1e21_V_per_m2": 17.1, "asymmetry": 0.74, "isotope": "33S", "quadrupole_coupling_size_MHz": 28.7, "highest_NQR_line_MHz": 15.6}}}, "structure": {"cell": {"a": 14.263, "b": 10.22, "c": 8.447, "beta": 109.52}, "sites": [["K", "8j", 0.1695, 0.2236, 0.6657], ["Cr", "4g", 0, 0.3221, 0], ["P", "4i", 0.0593, 0, 0.9409], ["P", "4i", 0.3916, 0, 0.6875], ["S", "4i", 0.0064, 0, 0.6925], ["S", "4i", 0.2658, 0, 0.4927], ["S", "4i", 0.3748, 0, 0.9286], ["S", "8j", 0.03, 0.3309, 0.2967], ["S", "8j", 0.136, 0.1676, 0.0387]], "relaxed_in": "r²SCAN+rVV10", "starting_structure": "a guess, made by putting other elements into another crystal's structure, and relaxing or resizing it with learned potentials"}, "ground_state": {"method": "r²SCAN+rVV10", "program": "dft", "energy_above_hull_meV_per_atom": 0, "magnetic_order": "antiferromagnetic"}, "run_times": {"this_property": ["r²SCAN+rVV10 single point with electric field gradients (48 atoms, 36 k-points, spin-polarised): 94 s on 16 vCPUs (Intel Xeon)."]}}